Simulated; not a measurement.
{"formula": "BaCu2SbAs", "space_group": "P4/nmm", "property": "optical response and colour of a metal", "method": {"name": "r²SCAN", "program": "dft", "known_error": "In our tests on 21 metals, its reflectance near 633 nm missed the measured one by 4 percentage points in the median, but by 19 to 28 in copper, TiN and AuAl₂, and in an earlier test by 38 in VN."}, "notes": ["The spectrum is that of independent particles, without local fields or spin–orbit coupling. The free electrons' damping isn't calculated, but taken as 0.1 eV. The transitions between bands are smeared by 0.1 eV, and their lifetimes, which would smooth peaks and dips, are left out.", "A reflectance is a flat surface's at normal incidence, and the colour is that of its mirror reflection in daylight. They and ε are means over polarisations. The film is free-standing and has that mean ε, and the sunlight is AM1.5G. The sphere is far smaller than the wavelength, and a value for a range is a mean over photon energy. The dip is the lowest clear local minimum from 390 to 750 nm, and its place is only rough.", "r²SCAN puts the filled d bands of Cu too high, so any transitions from them begin too low, in a true metal by some tenths of an eV.", "The lowest plasmon is taken as the first energy at which ε₁ rises through zero with an ε₂ under 2, or under 5 if that zero is sharp. The strongest peak of energy loss can lie far higher. Over 8 eV ε₁ often grazes zero, so the plasmon can be many eV wide, and another zero could have counted. Its energy hasn't been tested against measurement."], "structure": {"origin_choice": 2, "cell": {"a": 4.579, "c": 10.418}, "sites": [["Ba", "2c", 0.25, 0.25, 0.2585], ["Cu", "2a", 0.75, 0.25, 0], ["Cu", "2c", 0.25, 0.25, 0.6035], ["Sb", "2c", 0.25, 0.25, 0.8681], ["As", "2b", 0.75, 0.25, 0.5]], "relaxed_in": "r²SCAN", "starting_structure": "a calculated one from the Open Quantum Materials Database"}, "values": {"unscreened_plasma_energy_of_free_electrons_eV": 4.37, "least_unscreened_plasma_energy_over_polarisations_eV": 2.44, "polarisation_of_plasmon_and_onset": "across c", "lowest_plasmon_eV": 12.45, "interband_onset_eV": null, "reflectance_percent": {"450 nm": 42, "550 nm": 31, "633 nm": 28, "650 nm": 30}, "permittivity_at_633_nm": {"ε1": 4.8, "ε2": 5.4}, "dip_in_reflectance": {"wavelength_nm": 620, "reflectance_percent": 28}, "interband_ε2": {"0.5 eV": 52, "0.75 eV": 29, "1 eV": 12, "1.25 eV": 6.4, "1.5 eV": 5.5, "2 eV": 5.5, "3 eV": 15, "5 eV": 7.7}, "colour_CIELAB": {"L*": 63, "a*": 2, "b*": -13, "C*": 13}, "sunlight_absorbed_by_an_opaque_piece_percent": 49, "daylight_through_a_10_nm_film_percent": 47, "width_of_hyperbolic_range_eV": 0.03, "absorption_of_a_small_sphere_in_water_um2_per_um3": {"400 to 700 nm": 14, "700 to 1350 nm": 12}, "mean_interband_ε2_from_800_to_2500_nm": 19}, "ground_state": {"method": "r²SCAN", "program": "dft", "energy_above_hull_meV_per_atom": 10, "magnetic_order": "none"}, "notes_on_the_results": {"notes": ["The free electrons' plasma energy is 4.37 eV (5.1 across c and 2.4 along c). The plasmon is given for light polarised across c, where the crystal conducts best. That polarisation's ε₁ first rises through zero at 1.89 eV, but with an ε₂ of 4.9 that is too damped to count as a plasmon. With such a loss a zero counts only if its width is under a fifth of its energy, and this one's width is 0.51 eV. The lowest zero that is sharp, or has little loss, is the plasmon at 12.45 eV. By axis, the lowest plasmons are: none under 8 eV (a zero at 1.89 eV is too damped) across c and 1.33 eV (a zero at 0.44 eV is too damped) along c.", "Up to 8 eV, the mean ε₂ of the transitions between bands has a local peak of 15 at 3.0 eV. For light polarised across c, the ε₂ of the transitions between bands is already over 1 at 0.3 eV, the lowest energy that is looked at, so no onset is given. A clear window, in which it stays under 1 just above the plasmon, is looked for only where the plasmon lies under 5 eV.", "At 633 nm, depending on the polarisation, it reflects 25% across c and 34% along c, a contrast of 8 points by the unrounded values.", "Between 0.5 and 5 eV, a small sphere of it in water absorbs with its most prominent peak at 1.77 eV, where its cross-section for each volume is 23 μm² per μm³ and ε is −2.1 + 5.5i for the polarisation that absorbs most. By 5 eV that cross-section has risen further, to 64. The sphere's plasmon needs ε₁ near −3.5 and a small ε₂.", "From 4.05 eV to 5.03 eV, ε₁ is negative for one polarisation and positive for another, and that is the widest of several such stretches. But to count as hyperbolic it has to be larger in size than ε₂ in both, and no such range is 0.05 eV wide. Within that stretch it comes nearest at 4.56 eV, where ε is −0.92 + 8.7i across c and 0.95 + 8.8i along c."]}, "run_times": {"this_property": ["r²SCAN single point with independent-particle optics (10 atoms, 294 k-points, 147-point k-mesh for the optics, 152 bands, k·p interpolation between the k-points): 98 s on 4 vCPUs (AMD EPYC)."]}}